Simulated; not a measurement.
{"formula": "Rb3MgH5", "space_group": "I4/mcm", "property": "electronic permittivity and Born charges", "method": {"name": "HSE06 perturbation theory, with the ions held, on the structure from r²SCAN", "program": "dft", "known_error": "In our tests of HSE06 on 19 crystals without moments, the electronic permittivity was typically 2% from the measured one, and at worst 35% too low."}, "notes": ["The indices and the reflectance, at normal incidence, hold well below the gap and above the vibrations, and the polarisability is by Clausius and Mossotti's relation. A single permittivity is a mean over directions, and the single index and the reflectance follow from the mean electronic permittivity. The principal indices are listed lowest first, and the birefringence is their spread.", "Tensors have x along a and y in the plane of a and b, and a Born tensor is that of the atom at its site's listed position, with a row for each direction of the field. An element's sites are numbered in the structure's order.", "The structure's stability wasn't tested in HSE06.", "The remaining notes are on the crystal's structure and ground state.", "The gap in r²SCAN is typically 20 to 30% too narrow, by our tests."], "values": {"electronic_permittivity": 2.71, "refractive_index": 1.65, "principal_refractive_indices": [1.643, 1.643, 1.653], "birefringence": 0.009, "reflectance_below_the_gap": 0.06, "electronic_polarisability_Å3_per_formula_unit": 16.6, "electronic_permittivity_tensor": [[2.7, 0, 0], [0, 2.7, 0], [0, 0, 2.73]], "born_charges_e": [{"site": "Rb1", "mean": 1.13, "tensor": [[1.15, 0, 0], [0, 1.15, 0], [0, 0, 1.09]]}, {"site": "Rb2", "mean": 1.06, "tensor": [[1.05, 0.03, 0], [0.03, 1.05, 0], [0, 0, 1.09]]}, {"site": "Mg", "mean": 1.27, "tensor": [[1.23, 0, 0], [0, 1.23, 0], [0, 0, 1.34]]}, {"site": "H1", "mean": -1.02, "tensor": [[-1.01, 0.04, 0], [-0.04, -1.01, 0], [0, 0, -1.03]]}, {"site": "H2", "mean": -0.88, "tensor": [[-0.87, -0.06, -0.06], [-0.06, -0.87, -0.06], [-0.06, -0.06, -0.89]]}]}, "structure": {"cell": {"a": 7.885, "c": 12.296}, "sites": [["Rb", "4a", 0, 0, 0.25], ["Rb", "8h", 0.1794, 0.6794, 0], ["Mg", "4b", 0, 0.5, 0.25], ["H", "4c", 0, 0, 0], ["H", "16l", 0.1308, 0.6308, 0.3418]], "relaxed_in": "r²SCAN", "starting_structure": "a calculated one from the Materials Project"}, "ground_state": {"method": "r²SCAN", "program": "dft", "energy_above_hull_meV_per_atom": 15, "magnetic_order": "none"}, "run_times": {"this_property": ["HSE06 single point (18 atoms, 2×2×2 k-mesh): 5 s on 16 vCPUs (Intel Xeon).", "HSE06 DFPT permittivity and Born charges with their ground state (18 atoms, 2×2×2 k-mesh, further k-points of its own for the field's response): 29 s on 16 vCPUs (Intel Xeon).", "Together these used 9.1 vCPU-minutes."]}}